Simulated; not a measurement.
{"formula": "AlSe", "space_group": "P-6m2", "property": "lattice thermal conductivity", "of": {"temperature_K": 300}, "method": {"name": "the phonons' Boltzmann equation with three-phonon, four-phonon and isotope scattering, and wave-like tunnelling between branches, on forces from r²SCAN+rVV10", "program": "The DFT code, phono3py 4.13 and FourPhonon 1.3, with our own scripts for the force constants", "known_error": "In our test of r²SCAN+rVV10 near 300 K on 14 crystals of layers or chains, and none of molecules, it was typically a factor of 1.4 from the measured value, and mostly too high."}, "notes": ["The conductivity is a mean over directions, for the perfect lattice as it is at 0 K, whether or not that survives to this temperature.", "The force constants were fitted to the forces in 108 randomly displaced supercells, with Born charges found by perturbation theory with r²SCAN.", "Across weak bonds the value is the least sure: in three layered crystals, other random supercells moved it by 11 to 24%, and the ratio of the best direction to the worst by up to 37%.", "The strongest bonds set the cubic forces' share, which says little of a loosely held atom.", "The carriers' medians are weighted by the heat that each mode carries, and that of the free path needn't be the product of the other two. These medians follow whichever modes still carry the heat, so more scattering can raise them.", "The carriers' speed along a direction is only its part that way, and the figures that name no direction are of the mean.", "Branches are counted from the lowest at each wavevector.", "The phonons' mesh has 1,445 wavevectors, and a listed mode's share of the heat is that of all its equivalent wavevectors together. The modes nearest Γ also stand for the longer waves that the mesh misses, so their shares, and those of the lowest frequencies, depend on the mesh.", "The grains' walls are taken to scatter every phonon. The values by axis within one grain include tunnelling.", "An element's sites are numbered in the order in which the structure lists them.", "Wavevectors q are in the reciprocal axes of the conventional cell.", "The remaining notes are on the crystal's structure and ground state.", "The gap in r²SCAN+rVV10 is typically 20 to 30% too narrow, by our tests."], "structure": {"cell": {"a": 3.747, "c": 16.442}, "sites": [["Al", "2g", 0, 0, 0.0784], ["Al", "2h", "1/3", "2/3", 0.4216], ["Se", "2g", 0, 0, 0.352], ["Se", "2i", "2/3", "1/3", 0.148]], "relaxed_in": "r²SCAN+rVV10", "starting_structure": "a calculated one from the Alexandria database"}, "values": {"conductivity_W_per_m_K": 24, "conductivity_by_axis_W_per_m_K": {"a": 35, "b": 35, "c": 2.0}, "isotopically_pure_conductivity_W_per_m_K": 28, "conductivity_in_100_nm_grains_W_per_m_K": 11, "conductivity_by_axis_within_one_100_nm_grain_W_per_m_K": {"a": 16, "b": 16, "c": 0.86}, "frequency_below_which_heat_is_carried_in_100_nm_grains_cm-1": {"50%": 84, "90%": 121}, "percent_of_heat_by_the_lowest_three_branches_in_100_nm_grains": 30, "lattice_thermal_diffusivity_mm2_per_s": 16, "isochoric_heat_capacity_MJ_per_m3_K": 1.48, "heat_carriers": {"median_free_path_nm": 100, "median_speed_km_per_s": 2.4, "median_lifetime_ps": 38, "percent_of_heat_capacity_that_carries_half_the_heat": 3.8}, "heat_carriers_along_the_best_direction": {"median_speed_km_per_s": 2.1, "median_lifetime_ps": 37, "percent_of_heat_capacity_that_carries_half_the_heat": 2.5}, "heat_carriers_along_the_worst_direction": {"median_speed_km_per_s": 1.5, "median_lifetime_ps": 57, "percent_of_heat_capacity_that_carries_half_the_heat": 0.19}, "frequency_below_which_heat_is_carried_cm-1": {"50%": 66, "90%": 113}, "percent_of_heat_by_frequency_cm-1": {"0 to 20": 5, "20 to 40": 21, "40 to 60": 15, "60 to 80": 21, "80 to 100": 16, "100 to 120": 16, "120 to 140": 4, "over 140": 3}, "percent_of_heat_by_branch": {"1": 10, "2": 12, "3": 13, "4": 16, "5": 16, "6": 10, "7 to 24": 24}, "modes_that_carry_the_most_heat": [{"branch": 4, "at": "q = (1/17, 0, 1/5)", "equivalent_wavevectors": 12, "frequency_cm-1": 33, "speed_km_per_s": 5.0, "lifetime_ps": 120, "percent_of_heat": 3.5}, {"branch": 2, "at": "q = (1/17, 0, 0)", "equivalent_wavevectors": 6, "frequency_cm-1": 19, "speed_km_per_s": 3.0, "lifetime_ps": 460, "percent_of_heat": 3.1}, {"branch": 4, "at": "q = (1/17, 0, 0)", "equivalent_wavevectors": 6, "frequency_cm-1": 32, "speed_km_per_s": 5.1, "lifetime_ps": 140, "percent_of_heat": 2.7}, {"branch": 2, "at": "q = (1/17, 0, 1/5)", "equivalent_wavevectors": 12, "frequency_cm-1": 20, "speed_km_per_s": 3.0, "lifetime_ps": 240, "percent_of_heat": 2.6}, {"branch": 5, "at": "q = (1/17, 0, 2/5)", "equivalent_wavevectors": 12, "frequency_cm-1": 35, "speed_km_per_s": 4.6, "lifetime_ps": 78, "percent_of_heat": 1.7}, {"branch": 5, "at": "q = (1/17, 1/17, 1/5)", "equivalent_wavevectors": 12, "frequency_cm-1": 53, "speed_km_per_s": 4.4, "lifetime_ps": 88, "percent_of_heat": 1.6}, {"branch": 5, "at": "q = (1/17, 1/17, 2/5)", "equivalent_wavevectors": 12, "frequency_cm-1": 54, "speed_km_per_s": 4.2, "lifetime_ps": 66, "percent_of_heat": 1.1}, {"branch": 5, "at": "q = (2/17, 0, 1/5)", "equivalent_wavevectors": 12, "frequency_cm-1": 61, "speed_km_per_s": 4.4, "lifetime_ps": 58, "percent_of_heat": 1.0}], "heat_capacity_weighted_anharmonic_linewidth_percent_of_frequency": 0.61, "cubic_forces_at_classical_thermal_displacements_percent_of_harmonic": 16, "four_phonon_percent_of_heat_carrying_phonons_scattering": 10, "tunnelling_percent_of_conductivity": 0}, "ground_state": {"method": "r²SCAN+rVV10", "program": "dft", "energy_above_hull_meV_per_atom": 11, "magnetic_order": "none"}, "notes_on_the_results": {"notes": ["The conductivity would be 14% higher without four-phonon scattering, and 12% lower in the relaxation-time approximation.", "Our own correction for the longest sound waves, which phono3py's mesh samples poorly, gives 6% of the conductivity.", "By the fitted force constants, the lowest optical mode at Γ is 21 cm⁻¹, moving the atoms mostly perpendicular to c, with 74% of its kinetic energy on Se (37% on Se2 and 37% on Se1) and 26% on Al (13% on Al2 and 13% on Al1); and the lowest mode of the waves that double the cell, at A, is 14 cm⁻¹, moving the atoms mostly perpendicular to c, with 74% of its kinetic energy on Se (74% on Se1) and 26% on Al (25% on Al2). Under 40 cm⁻¹ the fit can be off by tens of cm⁻¹, and can hide a weak instability. A mode can be low because its atoms are heavy, so these shares needn't show which atom is held most loosely.", "A separate calculation of its harmonic spectrum, by frozen waves, found no imaginary mode at its own wavevectors."]}, "run_times": {"this_property": ["Drawing of randomly displaced supercells: 1 s on 4 vCPUs (Intel Xeon).", "r²SCAN+rVV10 single point, 88 runs: from 6 s (40 atoms, 6 k-points) to 22 s (40 atoms, 24 k-points) on 16 vCPUs (AMD EPYC), summing to 14 min.", "r²SCAN+rVV10 single point, 24 runs (24 atoms): from 18 s (9 k-points) to 21 s (10 k-points) on 4 vCPUs, summing to 7.8 min.", "r²SCAN DFPT permittivity and Born charges with their ground state (8 atoms, 98 k-points, further k-points of its own for the field's response): 34 s on 4 vCPUs (AMD EPYC).", "phono3py and FourPhonon, phonon Boltzmann transport with three-phonon scattering and randomly sampled four-phonon processes, after a fit of force constants to given forces (8 atoms, 1,445 three-phonon q-points): 3.5 min on 16 vCPUs (AMD EPYC).", "Together these used 5.2 vCPU-hours."]}}